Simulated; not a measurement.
{"formula": "Rb3IrF7", "space_group": "Cm", "property": "orbital make-up of the electronic states", "method": {"name": "r²SCAN, with Löwdin's projections of the states", "program": "our DFT code", "known_error": "In our tests on 61 crystals, our DFT code and VASP agreed within 0.05 eV on a centre and 1 point on a share nine times in ten, but another choice of orbitals often changes a share by 10 to 60% of itself, and typically moves a centre by 0.1 eV, or by 0.3 for an early metal's d and 0.7 for a metal's p."}, "notes": ["Our DFT code projects the states on free atoms' orbitals, made orthogonal by Löwdin's method, and our own script averages over energy, so counts and shares are approximate.", "A shell's centre is the mean energy of the middle 80% of its filled states, over all its element's atoms, and its marks are the means around their 10% and 90% points. Its count includes its share of the bonds, so a formally empty shell has one too.", "What a shell has below the lowest energy that is counted, as in the 2s bands of N, O and F, is left out, so its count can be short.", "Energies are from the valence-band top, and states are counted down to −12 eV, or −17 for Rb 4p. A shell may have gaps between its marks, so its centre is a mean and needn't be a level. Weight in a distant band can pull a mark far out, and the centre too.", "The shares of the highest filled and the lowest empty state are means over any states that are degenerate with them. Those within 0.3 eV can differ, since a flatter band nearby can outweigh that state.", "The rest of the states lies in shells that aren't named, such as most elements' outer s, or in no orbital, as between the atoms. Most metals' empty p shells aren't projected on, so their neighbours' counts and shares take in part of that weight.", "These states are calculated without spin–orbit coupling, which would split Ir 5d and Rb 4p.", "The remaining notes are on the crystal's structure and ground state.", "With spin–orbit coupling a gap in r²SCAN is usually too narrow, so it needn't be nearer the real one than the gap without.", "The magnetic orders were compared without spin–orbit coupling, which is strong on Ir, and can change which is lowest.", "r²SCAN can choose the wrong magnetic order, or give one to a crystal that really has none."], "caution": "The crystal's structure or ground state is in some doubt; see the notes after the results.", "values": {"filled_shells": {"Rb 4p": {"electrons_per_atom": 6.0, "centre_eV": -9.4, "lower_mark_eV": -9.7, "upper_mark_eV": -9.1}, "Ir 5d": {"electrons_per_atom": 6.4, "centre_eV": -3.23, "lower_mark_eV": -6.9, "upper_mark_eV": -0.1}, "F 2p": {"electrons_per_atom": 5.6, "centre_eV": -4.03, "lower_mark_eV": -6.4, "upper_mark_eV": -1.5}}, "shares_within_0.3_eV_of_the_valence_band_top_percent": {"Ir 5d": 66, "F 2p": 32, "the rest": 1}, "shares_within_0.3_eV_of_the_conduction_band_bottom_percent": {"Ir 5d": 71, "F 2p": 28, "the rest": 1}, "shares_of_the_highest_filled_state_percent": {"Ir 5d": 65, "F 2p": 34, "the rest": 1}, "shares_of_the_lowest_empty_state_percent": {"Ir 5d": 71, "F 2p": 27, "the rest": 1}, "other_spins_edge_below_the_valence_band_top_eV": 0.27, "other_spins_edge_above_the_conduction_band_bottom_eV": 2.53, "top_and_bottom_have_opposite_spins": false}, "structure": {"cell": {"a": 7.493, "b": 8.074, "c": 7.185, "beta": 107.39}, "sites": [["Rb", "2a", 0, 0, 0], ["Rb", "4b", 0.1133, 0.2649, 0.5408], ["Ir", "2a", 0.5012, 0, 0.0467], ["F", "2a", 0.3929, 0, 0.2704], ["F", "2a", 0.6031, 0, 0.8222], ["F", "2a", 0.9103, 0, 0.6044], ["F", "4b", 0.1724, 0.33, 0.1803], ["F", "4b", 0.3293, 0.1676, 0.908]], "relaxed_in": "r²SCAN", "starting_structure": "a calculated one from the Alexandria database"}, "ground_state": {"method": "r²SCAN", "program": "our DFT code", "energy_above_hull_meV_per_atom": 51, "magnetic_order": "ferromagnetic", "kind_of_order_is_decided_in_this_method": false}, "notes_on_the_results": {"notes": ["The highest energy at which Rb 4p holds most of the states is −9.01 eV, and the next band begins 1.80 eV above that.", "The remaining notes are on the crystal's structure and ground state.", "The crystal's relaxation moved far from the starting structure.", "The magnetic order is undecided, since the lowest states are too close to rank with confidence.", "Without a U, the gap in r²SCAN of a compound with moments on an open d shell can be several times too narrow.", "Spin–orbit coupling takes the ground state's largest spin moment from 0.51 to 0.31 μB."]}, "run_times": {"this_property": ["Our DFT code, r²SCAN single point with density of states (11 atoms, 180 k-points, 968-point k-mesh for the density of states, spin-polarised): 89 s on 16 vCPUs (Intel Xeon)."]}}